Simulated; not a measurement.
{"formula": "Ga(NH3)F3", "space_group": "Aem2", "property": "Seebeck coefficient against doping and temperature", "of": {"carriers": "holes"}, "method": {"name": "Boltzmann equation at a constant relaxation time, on HSE06's bands with spin–orbit coupling, as our own script fitted them to its levels and r²SCAN's", "program": "The DFT code and BoltzTraP2 26.3.1", "known_error": "In our only tests with gaps over 1 eV in r²SCAN, on three oxides and TiCoSb, whose gaps reach 2.2 eV, it fell short of all 14 measured coefficients, typically by a third."}, "notes": ["BoltzTraP2 interpolated the bands from 195 k-points that symmetry leaves distinct, and misses further points near the edges by about 1 meV.", "Each mass is that of one parabolic band with as many holes and the same conductivity or Seebeck coefficient.", "The values without an axis are for grains of all orientations side by side.", "While one sign of carrier conducts, the coefficient depends on how the relaxation time changes with energy, and not on its length. The second set of values has scattering in proportion to the density of states, which in doped crystals missed measurements by more, nearly always falling short, and sometimes had the wrong sign.", "Doping only moves the Fermi level in the static crystal's bands, which is crude at 10²¹ per cm³. Phonon drag and polarons are left out, and whether the crystal can be so doped or so heated isn't calculated.", "The remaining notes are on the crystal's structure and ground state.", "The gap in r²SCAN+rVV10 is typically 20 to 30% too narrow, by our tests."], "caution": "Some of these results are doubtful; see the notes after them.", "structure": {"cell": {"a": 5.416, "b": 5.428, "c": 9.566}, "sites": [["Ga", "4c", 0.2514, 0.25, 0], ["N", "4c", 0.2022, 0.25, 0.2038], ["H", "4c", 0.0198, 0.25, 0.2319], ["H", "8d", 0.2813, 0.0981, 0.2481], ["F", "4a", 0, 0, 0.4765], ["F", "4b", 0.5, 0, 0.0175], ["F", "4c", 0.2951, 0.25, 0.8087]], "relaxed_in": "r²SCAN+rVV10", "starting_structure": "a measured one from the Crystallography Open Database"}, "values": {"net_doping_per_cm3": [1e+18, 1e+19, 1e+20, 1e+21], "seebeck_coefficient_microvolt_per_K": {"300 K": [820, 622, 424, 231], "600 K": [871, 672, 474, 275], "900 K": [891, 693, 494, 295]}, "seebeck_coefficient_with_scattering_by_density_of_states_microvolt_per_K": {"300 K": [757, 559, 363, 190], "600 K": [884, 686, 488, 296], "900 K": [929, 730, 532, 335]}, "seebeck_coefficient_by_axis_microvolt_per_K": {"a": {"300 K": [836, 638, 440, 246], "600 K": [874, 676, 477, 278], "900 K": [890, 692, 494, 294]}, "b": {"300 K": [821, 623, 425, 231], "600 K": [875, 676, 478, 279], "900 K": [895, 697, 498, 299]}, "c": {"300 K": [793, 595, 397, 203], "600 K": [850, 652, 453, 255], "900 K": [880, 682, 483, 285]}}, "conductivity_over_relaxation_time_1e18_per_ohm_m_s": {"300 K": [0.0038, 0.038, 0.38, 3.6], "600 K": [0.0029, 0.029, 0.29, 2.8], "900 K": [0.0024, 0.024, 0.24, 2.4]}, "conductivity_over_relaxation_time_by_axis_1e18_per_ohm_m_s": {"a": {"300 K": [0.0039, 0.039, 0.38, 3.8], "600 K": [0.0031, 0.031, 0.31, 3.1], "900 K": [0.0027, 0.027, 0.27, 2.6]}, "b": {"300 K": [0.0053, 0.053, 0.53, 5.1], "600 K": [0.0041, 0.041, 0.41, 4.0], "900 K": [0.0035, 0.035, 0.35, 3.5]}, "c": {"300 K": [0.0023, 0.023, 0.23, 2.1], "600 K": [0.0014, 0.014, 0.14, 1.4], "900 K": [0.0011, 0.011, 0.11, 1.1]}}, "fermi_level_below_the_valence_band_top_eV": {"300 K": [-0.18, -0.12, -0.06, 0.0], "600 K": [-0.42, -0.3, -0.18, -0.06], "900 K": [-0.67, -0.49, -0.31, -0.13]}, "conductivity_mass_in_electron_masses": {"300 K": [7.3, 7.3, 7.4, 7.7], "600 K": [9.8, 9.8, 9.8, 10], "900 K": [12, 12, 12, 12]}, "seebeck_mass_in_electron_masses": {"300 K": [13, 13, 13, 12], "600 K": [9.3, 9.3, 9.2, 9.0], "900 K": [7.2, 7.2, 7.2, 7.0]}, "highest_power_factor_over_relaxation_time_1e10_W_per_m_K2_s": {"300 K": 19, "600 K": 21, "900 K": 21}, "doping_at_that_power_factor_per_cm3": {"300 K": 1e+21, "600 K": 1e+21, "900 K": 1e+21}, "seebeck_coefficient_at_that_power_factor_microvolt_per_K": {"300 K": 231, "600 K": 275, "900 K": 295}, "gap_of_these_bands_eV": 7.68}, "ground_state": {"method": "r²SCAN+rVV10", "program": "dft", "energy_above_hull_meV_per_atom": 0, "magnetic_order": "none"}, "notes_on_the_results": {"notes": ["The holes are so heavy that they may hop rather than move in bands, which the calculation assumes.", "The bands are r²SCAN's, corrected by a fit to HSE06's own levels at 56 k-points. Near the edges the fit misses a point that is left out of it by about 5 meV, on average.", "The bands have a gap of 7.68 eV, against a gap of 6.39 eV in r²SCAN with spin–orbit coupling.", "Within 0.3 eV of their top, the valence bands have maxima at a point near k = (0.5, 0.5, 0) (2 valleys), at the zone-boundary point k = (0.5, 0.5, 0.5) (one valley, in one spin–orbit branch, 0.07 eV lower) and at Γ (one valley, 0.27 eV lower). Here k is in the reciprocal axes of the conventional cell. Valleys with a barrier of under 15 meV between them count as one. Where the coupling parts the spins, a valley that is named for a point may lie beside it.", "The highest power factor is sought among the dopings of 10¹⁷ to 10²¹ per cm³ that give the coefficient the carriers' own sign, and leave the Fermi level within 0.5 eV of the gap. At 300, 600 and 900 K it is still rising at one of those limits."]}, "run_times": {"this_property": ["r²SCAN single point, 2 runs (16 atoms): 11 s (72 k-points) and 22 s (256 k-points) on 4 vCPUs (AMD EPYC).", "r²SCAN single point with band energies (16 atoms, 72 k-points, bands at 101 k-points): 8 s on 16 vCPUs (AMD EPYC).", "r²SCAN single point with band energies, 2 runs (16 atoms, 72 k-points): 11 s (bands at 14 k-points) and 11 s (bands at 17 k-points) on 4 vCPUs (AMD EPYC).", "r²SCAN+SOC single point with band energies, 5 runs (16 atoms, 72 k-points): from 8 s (bands at 8 k-points) to 30 s (bands at 119 k-points) on 16 vCPUs (Intel Xeon), summing to 84 s.", "Gaussian-process model of a hybrid's correction to the bands, 3 runs: 1 to 2 s each on 4 vCPUs (AMD EPYC), summing to 5 s.", "HSE06+SOC single point with band energies, 2 runs (16 atoms, 3×3×3 k-mesh, light settings): 1.8 min (bands at 20 k-points) and 2.6 min (bands at 28 k-points) on 16 vCPUs (Intel Xeon).", "BoltzTraP2, band interpolation and Boltzmann transport (16 atoms, 18 bands, 195 irreducible k-points): 8 s on 4 vCPUs (AMD EPYC).", "BoltzTraP2, band interpolation and search for valleys (16 atoms, 18 bands, 195 irreducible k-points): 3 s on 4 vCPUs (AMD EPYC).", "Together these used 1.7 vCPU-hours."]}}